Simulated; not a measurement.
{"formula": "HfZr3Ru4", "space_group": "R-3m", "property": "relaxed structure and formation energy", "method": {"name": "r²SCAN", "program": "dft", "known_error": "On alloys and other crystals with few anions or none in our tests, it missed measured formation enthalpies by 0.05 eV per atom and volumes by 1.5% on average. Its competing phases and elements may have used one too. Put on one zero, their energies agreed within 0.13 meV per atom in nine of ten, but about one magnetic run in fifty ended in another state."}, "notes": ["A learned potential took the relaxation's first steps, and DFT finished it. No distortion of lower symmetry was looked for, except any that an order of spins or orbitals brings, so the crystal may be unstable against one.", "The values with spin–orbit coupling rest on a further run, with no atom moved. All the others leave it out.", "The hull is built from a list of measured and predicted phases of these elements, in the same method. Most of those were relaxed by a learned potential and then loosely by DFT, which in a few left the potential's cell as it was.", "In our tests the cohesive energies of 22 transition metals missed by 0.4 eV per atom on average, and a compound carries its elements' errors in proportion.", "The states at the Fermi level are averaged over about 0.1 eV.", "A label such as Zr1 counts that element's sites, in the structure's order.", "The formation energy is relative to hcp Hf, ω-Zr (lower in r²SCAN than its usual form) and hcp Ru.", "Our list of phases has no other structure of this formula, so none was compared."], "structure": {"cell": {"a": 4.599, "c": 22.531}, "sites": [["Hf", "3a", 0, 0, 0], ["Zr", "3b", 0, 0, 0.5], ["Zr", "6c", 0, 0, 0.2505], ["Ru", "6c", 0, 0, 0.1246], ["Ru", "6c", 0, 0, 0.3746]], "relaxed_in": "r²SCAN", "before_relaxation": {"source": "a guess, made by putting other elements into another crystal's structure, and relaxing or resizing it with learned potentials", "space_group": "R-3m", "cell": {"a": 4.62, "c": 22.594}, "sites": [["Hf", "3a", 0, 0, 0], ["Zr", "3b", 0, 0, 0.5], ["Zr", "6c", 0, 0, 0.2504], ["Ru", "6c", 0, 0, 0.1245], ["Ru", "6c", 0, 0, 0.3745]]}}, "values": {"formation_energy_eV_per_atom": -0.755, "energy_above_hull_meV_per_atom": 0, "cohesive_energy_eV_per_atom": 6.83, "band_gap_eV": 0.0, "states_at_fermi_level_per_eV_per_atom": 0.22, "unenhanced_sommerfeld_coefficient_mJ_per_K2_per_mol_of_atoms": 0.51, "density_g_per_cm3": 10.34, "volume_Å3_per_atom": 17.2, "magnetic_order": "none", "formation_energy_with_spin_orbit_eV_per_atom": -0.757, "band_gap_with_spin_orbit_eV": 0.0, "states_at_fermi_level_with_spin_orbit_per_eV_per_atom": 0.21, "dimensions_of_bonding": 3, "is_polar": false, "nearest_neighbours_Å": {"Zr–Ru": 2.8, "Hf–Ru": 2.81}, "neighbours": {"Hf": "8 Ru at 2.81 Å and 6 Zr at 3.25 Å", "Zr1": "8 Ru at 2.82 Å and 6 Zr at 3.26 Å", "Zr2": "8 Ru (1 at 2.80, 6 at 2.82 and 1 at 2.84 Å), 3 Hf at 3.25 Å and 3 Zr at 3.26 Å", "Ru1": "1 Hf at 2.81 Å, 7 Zr (6 at 2.82 and 1 at 2.84 Å) and 6 Ru (3 at 3.25 and 3 at 3.26 Å)", "Ru2": "5 Zr (1 at 2.80 and 4 at 2.82 Å), 3 Hf at 2.81 Å and 6 Ru (3 at 3.24 and 3 at 3.25 Å)"}, "lowest_mixture_of_other_formulas": [{"formula": "ZrRu", "space_group": "Pm-3m", "share_of_atoms": 0.5, "formation_energy_eV_per_atom": -0.72, "structure_is_from": "the Materials Project"}, {"formula": "HfZrRu2", "space_group": "Fm-3m", "share_of_atoms": 0.5, "formation_energy_eV_per_atom": -0.79, "structure_is_from": "the Materials Project"}], "energy_above_that_mixture_meV_per_atom": 0}, "notes_on_the_results": {"notes": ["The relaxed crystal is itself among the listed phases, one built by analogy with a form of Zr₃Ru₄In.", "No lower state came from starting with parallel spins.", "It has no gap, as the valence and conduction bands overlap, by at least 0.31 eV.", "With spin–orbit coupling it has no gap, as the valence and conduction bands overlap by at least 0.28 eV. Without it there is none, as they overlap by at least 0.31 eV. The two overlaps come from different k-points, so a change in them needn't all be the coupling's."]}, "run_times": {"relaxation_and_ground_state": ["The learned potential PET-MAD, first guess at the structure, which DFT may not use (8 atoms): 15 s on 4 vCPUs (AMD EPYC).", "r²SCAN single point, 5 runs (8 atoms): from 8 s (256 k-points, light settings) to 20 s (864 k-points) on 4 vCPUs (AMD EPYC), summing to 74 s.", "r²SCAN relaxation (8 atoms, 256 k-points, 5 steps): 17 s on 4 vCPUs (AMD EPYC).", "r²SCAN single point with band energies, 3 runs (8 atoms, 392 k-points): from 15 s (bands at 26 k-points) to 32 s (bands at 154 k-points) on 4 vCPUs (AMD EPYC), summing to 64 s.", "r²SCAN single point with band energies (8 atoms, 392 k-points, bands at 525 k-points): 16 s on 16 vCPUs (AMD EPYC).", "r²SCAN single point with density of states (8 atoms, 196 k-points, 1,568-point k-mesh for the density of states): 18 s on 4 vCPUs (AMD EPYC).", "r²SCAN+SOC single point with density of states (8 atoms, 196 k-points, 1,568-point k-mesh for the density of states): 24 s on 16 vCPUs (AMD EPYC).", "r²SCAN+SOC single point with band energies (8 atoms, 196 k-points, bands at 12 k-points): 13 s on 16 vCPUs (AMD EPYC).", "Together these used 27 vCPU-minutes."]}}